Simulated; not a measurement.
{"formula": "Ac2AuAs2O", "space_group": "C2/m", "property": "electric field gradients and quadrupole couplings", "method": {"name": "r²SCAN", "program": "dft", "known_error": "These runs use's own PAW data, which differ from the ground state's."}, "notes": ["The gradients are for atoms at rest. Vzz is the tensor's principal value of largest size. A coupling is the size of eQVzz/h, for the isotope's tabulated quadrupole moment Q (Stone, IAEA, INDC(NDS)-0833, 2021). A site's number counts its element's sites in the structure's order.", "Spin–orbit coupling is left out, which can move the gradients at and beside Au. In our tests it moved some heavy elements' by next to nothing, and Bi's in Bi₂Se₃ by over half.", "We haven't compared a gradient at Ac1 and Ac2 with measurement, so the known error doesn't cover it."], "caution": "Some of these results are doubtful; see the notes after them.", "structure": {"cell": {"a": 16.223, "b": 4.483, "c": 10.655, "beta": 130.94}, "sites": [["Ac", "4i", 0.133, 0, 0.3142], ["Ac", "4i", 0.1762, 0, 0.7375], ["Au", "4i", 0.4131, 0, 0.1258], ["As", "4i", 0.1439, 0, 0.0227], ["As", "4i", 0.4497, 0, 0.5497], ["O", "4i", 0.2756, 0, 0.6281]], "relaxed_in": "r²SCAN", "starting_structure": "a guess, made by putting other elements into another crystal's structure, and relaxing or resizing it with learned potentials"}, "values": {"sites": {"Ac1": {"Vzz_1e21_V_per_m2": 23.0, "asymmetry": 0.34}, "Ac2": {"Vzz_1e21_V_per_m2": -24.3, "asymmetry": 0.04}, "Au": {"Vzz_1e21_V_per_m2": 50.5, "asymmetry": 0.32, "Vzz_axis": "at 90° to its shortest bond (to As)", "isotope": "197Au", "quadrupole_coupling_size_MHz": 668, "highest_NQR_line_MHz": 339}, "As1": {"Vzz_1e21_V_per_m2": -12.4, "asymmetry": 0.83, "isotope": "75As", "quadrupole_coupling_size_MHz": 93.3, "highest_NQR_line_MHz": 51.8}, "As2": {"Vzz_1e21_V_per_m2": 24.9, "asymmetry": 0.74, "isotope": "75As", "quadrupole_coupling_size_MHz": 187, "highest_NQR_line_MHz": 102}, "O": {"Vzz_1e21_V_per_m2": 0.49, "asymmetry": 0.48, "isotope": "17O", "quadrupole_coupling_size_MHz": 0.304, "highest_NQR_line_MHz": 0.088}}}, "ground_state": {"method": "r²SCAN", "program": "dft", "energy_above_hull_meV_per_atom": 0, "magnetic_order": "none"}, "notes_on_the_results": {"notes": ["By Löwdin's projections in the DFT code, Au's d orbitals hold 9.61 electrons, and dxy + dx²−y² − (dxz + dyz)/2 − dz² is −0.04, with z along the axis of Vzz. These counts move charge from anions to cations, so they compare only between sites with like neighbours, and to about 0.03 electron. A positive imbalance makes Vzz more positive, but uneven p orbitals, which aren't counted, often outweigh it.", "The gradient at Au is less sure than the known error says. Those of linear gold(I) were 11 to 38% too small, and those of square-planar gold(III) up to 1.9 mm/s off, most of all where the measured one is near zero.", "Where the asymmetry is near 1, Vzz's sign and axis say little.", "The remaining notes are on the crystal's structure and ground state.", "In r²SCAN, a gap as narrow as this crystal's is often half the real one, or less."]}, "run_times": {"this_property": ["r²SCAN single point with electric field gradients (12 atoms, 135 k-points): 29 s on 4 vCPUs (Intel Xeon).", "r²SCAN single point (12 atoms, 135 k-points): 98 s on 4 vCPUs (Intel Xeon).", "Together these used 8.5 vCPU-minutes."]}}